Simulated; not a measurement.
{"formula": "C16H18O3", "space_group": "P2_1", "property": "Bader charges", "method": {"name": "r²SCAN+rVV10, with Bader's analysis of the density", "program": "our DFT code", "known_error": "In our tests on over 100 crystals, our DFT code's and VASP's mean charges of an element differed by 0.01 e in the median, and by about 0.3 e at most, in perchlorates, where our DFT code's match a calculation with all the electrons."}, "notes": ["Sites are numbered by element in the order of the structure's list, and are given only where an element's atoms differ by 0.05 e or more.", "A Bader charge is not an oxidation state: in a salt it's usually smaller, and in an alloy it also counts how the atoms share the space.", "Our own script averages the atoms' charges, and gives any maximum of the density on a bond between two like atoms of a non-metal or metalloid to those atoms.", "The remaining notes are on the crystal's structure and ground state.", "In a crystal of molecules, the gap in r²SCAN+rVV10 was typically 35 to 45% narrower than by G₀W₀ in our tests."], "values": {"mean_charges_e": {"C": 0.14, "H": 0.07, "O": -1.18}, "charges_of_unlike_sites_e": {"C1": 0.45, "C2": 0.03, "C3": 0.0, "C4": 0.02, "C5": 0.49, "C6": 0.02, "C7": -0.02, "C8": -0.06, "C9": 0.53, "C10": -0.06, "C11": 0.01, "C12": -0.05, "C13": -0.02, "C14": -0.03, "C15": 0.96, "C16": -0.01, "H1": 0.05, "H2": 0.0, "H3": 0.0, "H4": 0.03, "H5": 0.01, "H6": 0.05, "H7": 0.02, "H8": 0.0, "H9": 0.03, "H10": 0.04, "H11": 0.07, "H12": 0.02, "H13": 0.1, "H14": 0.01, "H15": 0.06, "H16": 0.61, "H17": 0.08, "H18": 0.08, "O1": -1.16, "O2": -1.15, "O3": -1.21}, "mean_basin_volumes_Å3": {"C": 9.2, "H": 6.3, "O": 15.5}}, "structure": {"cell": {"a": 9.155, "b": 7.308, "c": 9.541, "beta": 90.3}, "sites": [["C", "2a", 0.0106, 0, 0.454], ["C", "2a", 0.082, 0.5124, 0.9759], ["C", "2a", 0.143, 0.3853, 0.0879], ["C", "2a", 0.1902, 0.5257, 0.8554], ["C", "2a", 0.2057, 0.0458, 0.6155], ["C", "2a", 0.2488, 0.6059, 0.2635], ["C", "2a", 0.2642, 0.0186, 0.7488], ["C", "2a", 0.2846, 0.1458, 0.5171], ["C", "2a", 0.2842, 0.4595, 0.1533], ["C", "2a", 0.3427, 0.5519, 0.9059], ["C", "2a", 0.3652, 0.7534, 0.2838], ["C", "2a", 0.3866, 0.5275, 0.0394], ["C", "2a", 0.404, 0.0817, 0.7817], ["C", "2a", 0.4226, 0.2118, 0.552], ["C", "2a", 0.4558, 0.0519, 0.9275], ["C", "2a", 0.4862, 0.1793, 0.6824], ["H", "2a", -0.0081, 0.1454, 0.4336], ["H", "2a", 0.0246, 0.965, 0.0618], ["H", "2a", 0.0642, 0.6489, 0.0198], ["H", "2a", 0.0812, 0.9437, 0.3724], ["H", "2a", 0.0648, 0.3622, 0.1725], ["H", "2a", 0.0933, 0.4277, 0.5469], ["H", "2a", 0.1615, 0.635, 0.7817], ["H", "2a", 0.146, 0.6727, 0.2344], ["H", "2a", 0.1678, 0.2528, 0.0404], ["H", "2a", 0.1884, 0.3986, 0.7933], ["H", "2a", 0.2017, 0.9469, 0.8277], ["H", "2a", 0.2296, 0.5328, 0.3617], ["H", "2a", 0.2428, 0.1738, 0.413], ["H", "2a", 0.3321, 0.8442, 0.3689], ["H", "2a", 0.3699, 0.8375, 0.1891], ["H", "2a", 0.3616, 0.2102, 0.1619], ["H", "2a", 0.4233, 0.5918, 0.8284], ["H", "2a", 0.481, 0.2909, 0.474], ["O", "2a", 0.0717, 0.9713, 0.5899], ["O", "2a", 0.3558, 0.3129, 0.227], ["O", "2a", 0.3635, 0.0455, 0.0216]], "relaxed_in": "r²SCAN+rVV10", "starting_structure": "a measured one from the Crystallography Open Database"}, "ground_state": {"method": "r²SCAN+rVV10", "program": "our DFT code", "energy_above_hull_meV_per_atom": 176, "magnetic_order": "none"}, "notes_on_the_results": {"notes": ["The basins leave out 4% of the cell, where the density is under 0.001 electrons per bohr³."]}, "run_times": {"this_property": ["Our DFT code, r²SCAN+rVV10 single point with Bader charges (74 atoms, 75 k-points): 61 s on 16 vCPUs (Intel Xeon)."]}}